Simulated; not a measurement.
{"formula": "Ga3AlBr6", "space_group": "Cmc2_1", "property": "spin–orbit splittings at the band edges", "method": {"name": "r²SCAN with spin–orbit coupling", "program": "dft", "known_error": "In our tests on 11 semiconductors with no atom heavier than tellurium, r²SCAN's split-off energies were typically 5% under the measured ones (in Carrier and Wei, arXiv:cond-mat/0403409), while its gaps are usually too narrow, and its spin splittings have had only one test against measurement (Sakano et al., arXiv:1205.3005)."}, "notes": ["The bands, and so the gap, were made self-consistent with spin–orbit coupling, with no atom moved.", "Coordinates of k are in the reciprocal axes of the conventional cell.", "The remaining notes are on the crystal's structure and ground state.", "The gap of a halide in r²SCAN+rVV10 is typically 25 to 35% too narrow, by our tests."], "caution": "The crystal's structure or ground state is in some doubt; see the notes after the results.", "values": {"r²SCAN_gap_without_the_coupling_eV": 3.1, "r²SCAN_gap_with_the_coupling_eV": 3.08, "valence_top_at": "near k = (0.58, 0, 0.29)", "conduction_bottom_at": "zone-boundary point k = (0, 1, 0)", "valence_spin_splitting_meV": 8, "conduction_spin_splitting_meV": 0, "conduction_spin_splitting_coefficient_α_eV_Å": 0.1}, "structure": {"cell": {"a": 11.437, "b": 15.87, "c": 7.035}, "sites": [["Ga", "4a", 0, 0.0853, 0], ["Ga", "8b", 0.18, 0.4162, 0.0773], ["Al", "4a", 0, 0.279, 0.5994], ["Br", "4a", 0, 0.2437, 0.2839], ["Br", "4a", 0, 0.4256, 0.6166], ["Br", "8b", 0.1644, 0.2308, 0.7576], ["Br", "8b", 0.1773, 0.031, 0.2877]], "relaxed_in": "r²SCAN+rVV10", "starting_structure": "a calculated one from the Alexandria database"}, "ground_state": {"method": "r²SCAN+rVV10", "program": "dft", "energy_above_hull_meV_per_atom": 90, "magnetic_order": "none"}, "notes_on_the_results": {"notes": ["Without the coupling, neither edge is a threefold level that lies clear of the other bands, so no split-off energy is given.", "Spins at the valence edge: the band's two branches lie 8.2 meV apart. The edge is a valley away from the k-points at which time reversal makes them meet, so it has no linear coefficient. Of such points the band comes nearest to the edge at the zone-boundary point k = (0.5, 0.5, 0), 43 meV lower, near which its branches part by 2αk, with α of 0.08 eV Å along [1 3 0], under 0.05 along [0 0 1], and next to nothing at right angles to both.", "Spins at the conduction edge: the band's two branches lie within 1 meV of each other. Near the zone-boundary point k = (0, 1, 0) they part by 2αk, with a linear coefficient α of 0.10 eV Å along [1 0 0], 0.05 along [0 1 0], and next to nothing at right angles to both. The spins circle round the point at right angles to k, in Rashba's pattern. Their component along any one axis makes up at most 77% of their squared length, with each direction of k weighted by its splitting squared. Rashba's pattern makes up 92% of the spins' squared length, with the same weights.", "The remaining notes are on the crystal's structure and ground state.", "The crystal's relaxation moved far from the starting structure."]}, "run_times": {"this_property": ["r²SCAN single point (20 atoms, 16 k-points): 17 s on 4 vCPUs (Intel Xeon).", "r²SCAN single point (20 atoms, 72 k-points): 7 s on 16 vCPUs (AMD EPYC).", "r²SCAN single point with band energies, 3 runs (20 atoms, 16 k-points): from 16 s (bands at 38 k-points) to 19 s (bands at 47 k-points) on 16 vCPUs (Intel Xeon), summing to 52 s.", "r²SCAN+SOC single point with band energies (20 atoms, 16 k-points, with a search for the band edges over many further k-points): 90 s on 16 vCPUs (Intel Xeon).", "Together these used 41 vCPU-minutes."]}}